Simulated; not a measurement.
{"material": "amorphous Hf₀.₇Ta₀.₃O₂.₁₅ on GaN", "family": "amorphous insulators on GaN and silicon carbide", "design": {"channel": "GaN", "host": "Hf", "guest": "Ta", "share": 0.3, "nitrogen": 0}, "what": "one periodic stack of amorphous Hf₀.₇Ta₀.₃O₂.₁₅ and GaN(0001), with two interfaces", "formula": "Ga120Hf23Ta10H18N120O80", "method": "Quenched from the melt with the learned potential PET-MAD, and partly relaxed in r²SCAN with the channel's inner planes held. The barriers use this stack's line-up, HSE06 edges for the channel, and dielectric-dependent PBE0 edges for the vibrating glass. The channel is two mirrored halves, whose backs are capped with hydrogen and face each other across a gap.", "check_against_measurements": {"summary": "Barriers for holes were compared with 18 photoemission values from three groups, mostly of simple oxides on GaN. A change of insulator within one group's values was 0.63 eV off, against 1.03 eV for predicting no change, but among the metal oxides alone it was hardly better than predicting no change. Barriers for electrons failed the same check (1.6 eV off, no better than no change), and oxynitrides, the interface's own dipole and the other properties are unchecked.", "properties": {"barrier for holes": {"bar": "missed, with an error in a change of 0.63 eV, where 0.5 was allowed and predicting no change gives 1.03", "least_change_taken_as_resolved": "0.65 eV"}}, "failed": {"barrier for electrons": "an error in a change of 1.63 eV, against a bar of 0.50 and 1.60 for predicting no change"}}, "known_limit": "Against 12 measured cases on GaN and SiC, ten of this method's conduction edges were within about 0.8 eV, as often high as low. MgO's was about 3 eV too low, and that of an oxide of Al and Ti 1.5 eV too high. So a change in the barrier for electrons between insulators was no better than predicting none.", "caveats": ["By our own rule, a cell is partly crystallised if its cations' strongest Bragg peak is over half a perfect crystal's. Glassy ones have 0.15 to 0.4 of it, and some lie between.", "The hybrid's gaps of these glasses can miss those of real films by about 2 eV either way. Silica's is 9.9 eV against a measured 8.9 (Afanas'ev and Stesmans, 2000), and MgO's barriers on GaN are 2.3 eV for holes and 0.1 for electrons, against a measured 1.2 and 2.8 (Supardan and colleagues, 2019)."], "against_photoemission": "This very pair wasn't compared. In the check's HfO₂ on GaN, the barrier for holes is 0.31 eV above the median of 2 series of measurements (whose values span 1.3 eV). This design may miss by another amount.", "quench_ps": 13.8, "partly_crystallised": false, "strongest_bragg_peak_of_the_cations": 0.314, "barriers_ev": {"electrons": 1.268, "holes": 1.333}, "r2scan_gap_at_one_k_point_ev": 2.364, "largest_force_left_ev_angstrom": 0.261, "structure_from_learned_potential": {"lattice_angstrom": [[9.567, 5.524, 0.0], [-9.567, 5.524, 0.0], [0.0, 0.0, 45.285]], "sites_fractional": [["Ga", 0.9999, 0.4933, 0.6196], ["Ga", 0.1686, 0.826, 0.6184], ["Ga", 0.0002, 0.994, 0.6173], ["Ga", 0.1731, 0.3309, 0.6204], ["Ga", 0.3413, 0.6686, 0.6213], ["Ga", 0.3298, 0.1588, 0.6194], ["Ga", 0.4985, 0.4893, 0.6245], ["Ga", 0.6689, 0.8306, 0.6205], ["Ga", 0.5024, 0.9992, 0.615], ["Ga", 0.6666, 0.3279, 0.6208], ["Ga", 0.8357, 0.6603, 0.6208], ["Ga", 0.8365, 0.166, 0.6173], ["N", 0.1703, 0.6596, 0.6059], ["N", 0.3314, 0.9949, 0.6043], ["N", 0.1659, 0.1629, 0.6046], ["N", 0.3384, 0.4991, 0.6075], ["N", 0.505, 0.8306, 0.6043], ["N", 0.499, 0.3266, 0.6065], ["N", 0.6658, 0.6596, 0.6084], ["N", 0.8326, 0.9957, 0.6049], ["N", 0.6712, 0.1671, 0.604], ["N", 0.8332, 0.4958, 0.6056], ["N", 0.0004, 0.8269, 0.6052], ["N", 0.0075, 0.3325, 0.605], ["Ga", 0.1675, 0.6653, 0.5626], ["Ga", 0.3324, 0.9997, 0.5616], ["Ga", 0.1668, 0.1668, 0.562], ["Ga", 0.3345, 0.5001, 0.5635], ["Ga", 0.5007, 0.832, 0.5618], ["Ga", 0.5002, 0.333, 0.5632], ["Ga", 0.6659, 0.6649, 0.5637], ["Ga", 0.8325, 0.9991, 0.5619], ["Ga", 0.6678, 0.168, 0.5615], ["Ga", 0.8331, 0.4994, 0.5626], ["Ga", 0.9997, 0.8319, 0.5621], ["Ga", 0.0018, 0.3339, 0.5622], ["N", 0.0, 0.5, 0.5481], ["N", 0.1667, 0.8333, 0.5481], ["N", 0.0, 0.0, 0.5481], ["N", 0.1667, 0.3333, 0.5481], ["N", 0.3333, 0.6667, 0.5481], ["N", 0.3333, 0.1667, 0.5481], ["N", 0.5, 0.5, 0.5481], ["N", 0.6667, 0.8333, 0.5481], ["N", 0.5, 0.0, 0.5481], ["N", 0.6667, 0.3333, 0.5481], ["N", 0.8333, 0.6667, 0.5481], ["N", 0.8333, 0.1667, 0.5481], ["Ga", 0.0, 0.5, 0.5049], ["Ga", 0.1667, 0.8333, 0.5049], ["Ga", 0.0, 0.0, 0.5049], ["Ga", 0.1667, 0.3333, 0.5049], ["Ga", 0.3333, 0.6667, 0.5049], ["Ga", 0.3333, 0.1667, 0.5049], ["Ga", 0.5, 0.5, 0.5049], ["Ga", 0.6667, 0.8333, 0.5049], ["Ga", 0.5, 0.0, 0.5049], ["Ga", 0.6667, 0.3333, 0.5049], ["Ga", 0.8333, 0.6667, 0.5049], ["Ga", 0.8333, 0.1667, 0.5049], ["N", 0.1667, 0.6667, 0.4907], ["N", 0.3333, 1.0, 0.4907], ["N", 0.1667, 0.1667, 0.4907], ["N", 0.3333, 0.5, 0.4907], ["N", 0.5, 0.8333, 0.4907], ["N", 0.5, 0.3333, 0.4907], ["N", 0.6667, 0.6667, 0.4907], ["N", 0.8333, 1.0, 0.4907], ["N", 0.6667, 0.1667, 0.4907], ["N", 0.8333, 0.5, 0.4907], ["N", 0.0, 0.8333, 0.4907], ["N", 1.0, 0.3333, 0.4907], ["Ga", 0.1667, 0.6667, 0.4475], ["Ga", 0.3333, 1.0, 0.4475], ["Ga", 0.1667, 0.1667, 0.4475], ["Ga", 0.3333, 0.5, 0.4475], ["Ga", 0.5, 0.8333, 0.4475], ["Ga", 0.5, 0.3333, 0.4475], ["Ga", 0.6667, 0.6667, 0.4475], ["Ga", 0.8333, 1.0, 0.4475], ["Ga", 0.6667, 0.1667, 0.4475], ["Ga", 0.8333, 0.5, 0.4475], ["Ga", 0.0, 0.8333, 0.4475], ["Ga", 1.0, 0.3333, 0.4475], ["N", 0.0, 0.5, 0.4334], ["N", 0.1667, 0.8333, 0.4334], ["N", 0.0, 0.0, 0.4334], ["N", 0.1667, 0.3333, 0.4334], ["N", 0.3333, 0.6667, 0.4334], ["N", 0.3333, 0.1667, 0.4334], ["N", 0.5, 0.5, 0.4334], ["N", 0.6667, 0.8333, 0.4334], ["N", 0.5, 0.0, 0.4334], ["N", 0.6667, 0.3333, 0.4334], ["N", 0.8333, 0.6667, 0.4334], ["N", 0.8333, 0.1667, 0.4334], ["Ga", 0.0, 0.5, 0.3902], ["Ga", 0.1667, 0.8333, 0.3902], ["Ga", 0.0, 0.0, 0.3902], ["Ga", 0.1667, 0.3333, 0.3902], ["Ga", 0.3333, 0.6667, 0.3902], ["Ga", 0.3333, 0.1667, 0.3902], ["Ga", 0.5, 0.5, 0.3902], ["Ga", 0.6667, 0.8333, 0.3902], ["Ga", 0.5, 0.0, 0.3902], ["Ga", 0.6667, 0.3333, 0.3902], ["Ga", 0.8333, 0.6667, 0.3902], ["Ga", 0.8333, 0.1667, 0.3902], ["N", 0.1667, 0.6667, 0.376], ["N", 0.3333, 1.0, 0.376], ["N", 0.1667, 0.1667, 0.376], ["N", 0.3333, 0.5, 0.376], ["N", 0.5, 0.8333, 0.376], ["N", 0.5, 0.3333, 0.376], ["N", 0.6667, 0.6667, 0.376], ["N", 0.8333, 1.0, 0.376], ["N", 0.6667, 0.1667, 0.376], ["N", 0.8333, 0.5, 0.376], ["N", 0.0, 0.8333, 0.376], ["N", 1.0, 0.3333, 0.376], ["H", 0.3333, 1.0, 0.3535], ["H", 0.1667, 0.1667, 0.3535], ["H", 0.3333, 0.5, 0.3535], ["H", 0.5, 0.8333, 0.3535], ["H", 0.6667, 0.6667, 0.3535], ["H", 0.6667, 0.1667, 0.3535], ["H", 0.8333, 0.5, 0.3535], ["H", 0.0, 0.8333, 0.3535], ["H", 1.0, 0.3333, 0.3535], ["Ga", 0.0018, 0.5035, 0.9989], ["Ga", 0.1705, 0.8399, 0.0013], ["Ga", 0.0063, 0.0068, 0.9999], ["Ga", 0.1725, 0.3402, 0.0002], ["Ga", 0.3376, 0.6726, 0.9977], ["Ga", 0.3379, 0.1722, 0.0008], ["Ga", 0.5048, 0.5033, 0.9997], ["Ga", 0.6733, 0.8441, 0.0004], ["Ga", 0.5053, 0.0063, 0.003], ["Ga", 0.6714, 0.3379, 0.0001], ["Ga", 0.8376, 0.6735, 0.0002], ["Ga", 0.8396, 0.1727, 0.001], ["N", 0.17, 0.6711, 0.0129], ["N", 0.3363, 0.0053, 0.0153], ["N", 0.1711, 0.1715, 0.0144], ["N", 0.3401, 0.508, 0.0133], ["N", 0.5033, 0.837, 0.014], ["N", 0.5035, 0.3376, 0.0144], ["N", 0.6694, 0.6729, 0.0137], ["N", 0.8404, 0.0058, 0.0147], ["N", 0.6732, 0.1728, 0.0148], ["N", 0.8369, 0.5064, 0.0139], ["N", 0.0039, 0.8393, 0.0145], ["N", 0.0056, 0.3399, 0.0141], ["Ga", 0.1673, 0.6669, 0.0566], ["Ga", 0.3332, 0.0008, 0.058], ["Ga", 0.1671, 0.1671, 0.0573], ["Ga", 0.3346, 0.5015, 0.0567], ["Ga", 0.5, 0.8327, 0.0572], ["Ga", 0.5004, 0.3339, 0.0573], ["Ga", 0.6669, 0.6673, 0.057], ["Ga", 0.8345, 0.0006, 0.0575], ["Ga", 0.668, 0.168, 0.0577], ["Ga", 0.8341, 0.501, 0.057], ["Ga", 0.0004, 0.8342, 0.0574], ["Ga", 0.0011, 0.3344, 0.0572], ["N", 0.0, 0.5, 0.0715], ["N", 0.1667, 0.8333, 0.0715], ["N", 0.0, 0.0, 0.0715], ["N", 0.1667, 0.3333, 0.0715], ["N", 0.3333, 0.6667, 0.0715], ["N", 0.3333, 0.1667, 0.0715], ["N", 0.5, 0.5, 0.0715], ["N", 0.6667, 0.8333, 0.0715], ["N", 0.5, 0.0, 0.0715], ["N", 0.6667, 0.3333, 0.0715], ["N", 0.8333, 0.6667, 0.0715], ["N", 0.8333, 0.1667, 0.0715], ["Ga", 0.0, 0.5, 0.1147], ["Ga", 0.1667, 0.8333, 0.1147], ["Ga", 0.0, 0.0, 0.1147], ["Ga", 0.1667, 0.3333, 0.1147], ["Ga", 0.3333, 0.6667, 0.1147], ["Ga", 0.3333, 0.1667, 0.1147], ["Ga", 0.5, 0.5, 0.1147], ["Ga", 0.6667, 0.8333, 0.1147], ["Ga", 0.5, 0.0, 0.1147], ["Ga", 0.6667, 0.3333, 0.1147], ["Ga", 0.8333, 0.6667, 0.1147], ["Ga", 0.8333, 0.1667, 0.1147], ["N", 0.1667, 0.6667, 0.1288], ["N", 0.3333, 1.0, 0.1288], ["N", 0.1667, 0.1667, 0.1288], ["N", 0.3333, 0.5, 0.1288], ["N", 0.5, 0.8333, 0.1288], ["N", 0.5, 0.3333, 0.1288], ["N", 0.6667, 0.6667, 0.1288], ["N", 0.8333, 1.0, 0.1288], ["N", 0.6667, 0.1667, 0.1288], ["N", 0.8333, 0.5, 0.1288], ["N", 0.0, 0.8333, 0.1288], ["N", 1.0, 0.3333, 0.1288], ["Ga", 0.1667, 0.6667, 0.1721], ["Ga", 0.3333, 1.0, 0.1721], ["Ga", 0.1667, 0.1667, 0.1721], ["Ga", 0.3333, 0.5, 0.1721], ["Ga", 0.5, 0.8333, 0.1721], ["Ga", 0.5, 0.3333, 0.1721], ["Ga", 0.6667, 0.6667, 0.1721], ["Ga", 0.8333, 1.0, 0.1721], ["Ga", 0.6667, 0.1667, 0.1721], ["Ga", 0.8333, 0.5, 0.1721], ["Ga", 0.0, 0.8333, 0.1721], ["Ga", 1.0, 0.3333, 0.1721], ["N", 0.0, 0.5, 0.1862], ["N", 0.1667, 0.8333, 0.1862], ["N", 0.0, 0.0, 0.1862], ["N", 0.1667, 0.3333, 0.1862], ["N", 0.3333, 0.6667, 0.1862], ["N", 0.3333, 0.1667, 0.1862], ["N", 0.5, 0.5, 0.1862], ["N", 0.6667, 0.8333, 0.1862], ["N", 0.5, 0.0, 0.1862], ["N", 0.6667, 0.3333, 0.1862], ["N", 0.8333, 0.6667, 0.1862], ["N", 0.8333, 0.1667, 0.1862], ["Ga", 0.0, 0.5, 0.2294], ["Ga", 0.1667, 0.8333, 0.2294], ["Ga", 0.0, 0.0, 0.2294], ["Ga", 0.1667, 0.3333, 0.2294], ["Ga", 0.3333, 0.6667, 0.2294], ["Ga", 0.3333, 0.1667, 0.2294], ["Ga", 0.5, 0.5, 0.2294], ["Ga", 0.6667, 0.8333, 0.2294], ["Ga", 0.5, 0.0, 0.2294], ["Ga", 0.6667, 0.3333, 0.2294], ["Ga", 0.8333, 0.6667, 0.2294], ["Ga", 0.8333, 0.1667, 0.2294], ["N", 0.1667, 0.6667, 0.2435], ["N", 0.3333, 1.0, 0.2435], ["N", 0.1667, 0.1667, 0.2435], ["N", 0.3333, 0.5, 0.2435], ["N", 0.5, 0.8333, 0.2435], ["N", 0.5, 0.3333, 0.2435], ["N", 0.6667, 0.6667, 0.2435], ["N", 0.8333, 1.0, 0.2435], ["N", 0.6667, 0.1667, 0.2435], ["N", 0.8333, 0.5, 0.2435], ["N", 0.0, 0.8333, 0.2435], ["N", 1.0, 0.3333, 0.2435], ["H", 0.3333, 1.0, 0.2661], ["H", 0.1667, 0.1667, 0.2661], ["H", 0.3333, 0.5, 0.2661], ["H", 0.5, 0.8333, 0.2661], ["H", 0.6667, 0.6667, 0.2661], ["H", 0.6667, 0.1667, 0.2661], ["H", 0.8333, 0.5, 0.2661], ["H", 0.0, 0.8333, 0.2661], ["H", 1.0, 0.3333, 0.2661], ["O", 0.2345, 0.6843, 0.8227], ["O", 0.7857, 0.8073, 0.8069], ["O", 0.8963, 0.4772, 0.715], ["O", 0.3397, 0.6808, 0.9572], ["O", 0.0219, 0.7771, 0.8113], ["O", 0.036, 0.4358, 0.7615], ["O", 0.6645, 0.3378, 0.9602], ["Hf", 0.8334, 0.8175, 0.6871], ["O", 0.8188, 0.991, 0.7641], ["O", 0.2206, 0.2105, 0.8569], ["O", 0.0055, 0.1611, 0.9126], ["O", 0.9369, 0.0662, 0.8283], ["Ta", 0.1318, 0.461, 0.7274], ["O", 0.3199, 0.5967, 0.7551], ["O", 0.2853, 0.1253, 0.6592], ["O", 0.1649, 0.8069, 0.659], ["O", 0.853, 0.6691, 0.6627], ["O", 0.1849, 0.3058, 0.6618], ["O", 0.4761, 0.4399, 0.6639], ["Ta", 0.9467, 0.8816, 0.8286], ["O", 0.8454, 0.1571, 0.9608], ["Hf", 0.3469, 0.1631, 0.8756], ["Hf", 0.3935, 0.4589, 0.7608], ["O", 0.8724, 0.1942, 0.6575], ["O", 0.1446, 0.128, 0.712], ["Ta", 0.0615, 0.5201, 0.8296], ["Hf", 0.4854, 0.1868, 0.747], ["O", 0.7742, 0.1836, 0.7788], ["O", 0.9099, 0.4584, 0.8061], ["Hf", 0.0063, 0.8456, 0.9321], ["Hf", 0.7795, 0.7144, 0.7655], ["O", 0.9861, 0.2903, 0.7099], ["Ta", 0.009, 0.0555, 0.7463], ["O", 0.7106, 0.0559, 0.9053], ["Hf", 0.5583, 0.3661, 0.9307], ["O", 0.1736, 0.8758, 0.96], ["Ta", 0.524, 0.8797, 0.6803], ["O", 0.1765, 0.6345, 0.7109], ["Hf", 0.6666, 0.6946, 0.9355], ["O", 0.4955, 0.9961, 0.7556], ["O", 0.4016, 0.1474, 0.7067], ["O", 0.4816, 0.0093, 0.963], ["Hf", 0.8322, 0.3997, 0.7633], ["O", 0.9748, 0.666, 0.9122], ["Ta", 0.1895, 0.9174, 0.7881], ["O", 0.3429, 0.1727, 0.9587], ["Hf", 0.3534, 0.7884, 0.74], ["O", 0.9859, 0.4904, 0.959], ["O", 0.3256, 0.9467, 0.8155], ["Ta", 0.4017, 0.8533, 0.8399], ["O", 0.4617, 0.3605, 0.7348], ["O", 0.5414, 0.5094, 0.9585], ["O", 0.3838, 0.7416, 0.8722], ["Hf", 0.5606, 0.4037, 0.8139], ["O", 0.3609, 0.8884, 0.7021], ["O", 0.8413, 0.8645, 0.9155], ["O", 0.5502, 0.8369, 0.7229], ["Ta", 0.3515, 0.0045, 0.9378], ["Hf", 0.8229, 0.5854, 0.874], ["Hf", 0.652, 0.1647, 0.8802], ["O", 0.2701, 0.4062, 0.72], ["O", 0.396, 0.7135, 0.6606], ["Hf", 0.235, 0.9694, 0.6884], ["O", 0.5081, 0.002, 0.6549], ["O", 0.1969, 0.3377, 0.9606], ["O", 0.6798, 0.5479, 0.907], ["O", 0.2969, 0.0851, 0.7661], ["Hf", 0.1492, 0.2285, 0.8183], ["O", 0.6939, 0.866, 0.9592], ["O", 0.0052, 0.8996, 0.7622], ["O", 0.1937, 0.0164, 0.9103], ["Hf", 0.7638, 0.0604, 0.8115], ["O", 0.168, 0.5272, 0.9079], ["O", 0.6783, 0.8419, 0.6634], ["O", 0.3553, 0.3599, 0.8012], ["O", 0.2016, 0.7928, 0.762], ["O", 0.9833, 0.5411, 0.8648], ["Hf", 0.9754, 0.4876, 0.9175], ["O", 0.1008, 0.3755, 0.8303], ["O", 0.9146, 0.7936, 0.8654], ["O", 0.8486, 0.7144, 0.96], ["Hf", 0.3501, 0.3012, 0.6919], ["O", 0.453, 0.0166, 0.8649], ["Hf", 0.0047, 0.641, 0.687], ["O", 0.5806, 0.5697, 0.7794], ["O", 0.3277, 0.8528, 0.9155], ["O", 0.5086, 0.2772, 0.8496], ["O", 0.5672, 0.8995, 0.82], ["O", 0.9753, 0.9832, 0.6581], ["Ta", 0.3426, 0.6855, 0.9154], ["O", 0.0342, 0.8343, 0.7031], ["O", 0.5067, 0.6755, 0.913], ["O", 0.8824, 0.0034, 0.711], ["Hf", 0.7979, 0.2932, 0.6876], ["O", 0.6932, 0.2468, 0.7318], ["O", 0.8364, 0.5796, 0.7649], ["Ta", 0.8352, 0.0383, 0.931], ["O", 0.679, 0.3165, 0.6607], ["O", 0.4906, 0.1629, 0.9112], ["Hf", 0.1856, 0.2034, 0.9332], ["O", 0.6845, 0.0737, 0.697], ["O", 0.7168, 0.5419, 0.8376], ["Hf", 0.0085, 0.1578, 0.6799], ["O", 0.1036, 0.2082, 0.7715], ["O", 0.133, 0.0322, 0.8146], ["O", 0.7473, 0.1696, 0.844], ["O", 0.3648, 0.3034, 0.9075], ["O", 0.6121, 0.3173, 0.7823], ["O", 0.978, 0.4852, 0.6602], ["Hf", 0.6871, 0.0448, 0.7404], ["O", 0.0223, 0.021, 0.9578], ["O", 0.7431, 0.721, 0.7235], ["O", 0.7728, 0.3669, 0.8976]]}, "structure_after_r2scan": {"lattice_angstrom": [[9.567, 5.524, 0.0], [-9.567, 5.524, 0.0], [0.0, 0.0, 45.285]], "sites_fractional": [["Ga", 0.9987, 0.4939, 0.6193], ["Ga", 0.1668, 0.8263, 0.6184], ["Ga", 0.998, 0.9931, 0.6174], ["Ga", 0.1703, 0.3305, 0.6201], ["Ga", 0.3389, 0.668, 0.621], ["Ga", 0.328, 0.1593, 0.6194], ["Ga", 0.496, 0.4891, 0.6245], ["Ga", 0.6667, 0.8306, 0.6213], ["Ga", 0.5009, 0.9988, 0.6152], ["Ga", 0.6653, 0.3285, 0.6209], ["Ga", 0.8331, 0.6599, 0.6213], ["Ga", 0.8339, 0.1661, 0.617], ["N", 0.1691, 0.6606, 0.6057], ["N", 0.3302, 0.9951, 0.6045], ["N", 0.1638, 0.1623, 0.6046], ["N", 0.3364, 0.4989, 0.6074], ["N", 0.5037, 0.8304, 0.6045], ["N", 0.4976, 0.3269, 0.6067], ["N", 0.664, 0.66, 0.6086], ["N", 0.8303, 0.9954, 0.6051], ["N", 0.6689, 0.1673, 0.604], ["N", 0.8317, 0.4962, 0.6057], ["N", 0.9983, 0.8261, 0.6053], ["N", 0.005, 0.3321, 0.6049], ["Ga", 0.1674, 0.6655, 0.5625], ["Ga", 0.3323, 0.9998, 0.5617], ["Ga", 0.1664, 0.1667, 0.562], ["Ga", 0.3343, 0.5001, 0.5635], ["Ga", 0.5007, 0.8321, 0.562], ["Ga", 0.5, 0.3331, 0.5633], ["Ga", 0.6658, 0.6652, 0.5639], ["Ga", 0.8321, 0.9989, 0.5621], ["Ga", 0.6675, 0.1681, 0.5615], ["Ga", 0.8329, 0.4997, 0.5627], ["Ga", 0.9993, 0.8318, 0.5622], ["Ga", 0.0017, 0.334, 0.5621], ["N", 0.0, 0.5, 0.5481], ["N", 0.1667, 0.8333, 0.5481], ["N", 0.0, 0.0, 0.5481], ["N", 0.1667, 0.3333, 0.5481], ["N", 0.3333, 0.6667, 0.5481], ["N", 0.3333, 0.1667, 0.5481], ["N", 0.5, 0.5, 0.5481], ["N", 0.6667, 0.8333, 0.5481], ["N", 0.5, 0.0, 0.5481], ["N", 0.6667, 0.3333, 0.5481], ["N", 0.8333, 0.6667, 0.5481], ["N", 0.8333, 0.1667, 0.5481], ["Ga", 0.0, 0.5, 0.5049], ["Ga", 0.1667, 0.8333, 0.5049], ["Ga", 0.0, 0.0, 0.5049], ["Ga", 0.1667, 0.3333, 0.5049], ["Ga", 0.3333, 0.6667, 0.5049], ["Ga", 0.3333, 0.1667, 0.5049], ["Ga", 0.5, 0.5, 0.5049], ["Ga", 0.6667, 0.8333, 0.5049], ["Ga", 0.5, 0.0, 0.5049], ["Ga", 0.6667, 0.3333, 0.5049], ["Ga", 0.8333, 0.6667, 0.5049], ["Ga", 0.8333, 0.1667, 0.5049], ["N", 0.1667, 0.6667, 0.4907], ["N", 0.3333, 1.0, 0.4907], ["N", 0.1667, 0.1667, 0.4907], ["N", 0.3333, 0.5, 0.4907], ["N", 0.5, 0.8333, 0.4907], ["N", 0.5, 0.3333, 0.4907], ["N", 0.6667, 0.6667, 0.4907], ["N", 0.8333, 1.0, 0.4907], ["N", 0.6667, 0.1667, 0.4907], ["N", 0.8333, 0.5, 0.4907], ["N", 0.0, 0.8333, 0.4907], ["N", 1.0, 0.3333, 0.4907], ["Ga", 0.1667, 0.6667, 0.4475], ["Ga", 0.3333, 1.0, 0.4475], ["Ga", 0.1667, 0.1667, 0.4475], ["Ga", 0.3333, 0.5, 0.4475], ["Ga", 0.5, 0.8333, 0.4475], ["Ga", 0.5, 0.3333, 0.4475], ["Ga", 0.6667, 0.6667, 0.4475], ["Ga", 0.8333, 1.0, 0.4475], ["Ga", 0.6667, 0.1667, 0.4475], ["Ga", 0.8333, 0.5, 0.4475], ["Ga", 0.0, 0.8333, 0.4475], ["Ga", 1.0, 0.3333, 0.4475], ["N", 0.0, 0.5, 0.4334], ["N", 0.1667, 0.8333, 0.4334], ["N", 0.0, 0.0, 0.4334], ["N", 0.1667, 0.3333, 0.4334], ["N", 0.3333, 0.6667, 0.4334], ["N", 0.3333, 0.1667, 0.4334], ["N", 0.5, 0.5, 0.4334], ["N", 0.6667, 0.8333, 0.4334], ["N", 0.5, 0.0, 0.4334], ["N", 0.6667, 0.3333, 0.4334], ["N", 0.8333, 0.6667, 0.4334], ["N", 0.8333, 0.1667, 0.4334], ["Ga", 0.0, 0.5, 0.3902], ["Ga", 0.1667, 0.8333, 0.3902], ["Ga", 0.0, 0.0, 0.3902], ["Ga", 0.1667, 0.3333, 0.3902], ["Ga", 0.3333, 0.6667, 0.3902], ["Ga", 0.3333, 0.1667, 0.3902], ["Ga", 0.5, 0.5, 0.3902], ["Ga", 0.6667, 0.8333, 0.3902], ["Ga", 0.5, 0.0, 0.3902], ["Ga", 0.6667, 0.3333, 0.3902], ["Ga", 0.8333, 0.6667, 0.3902], ["Ga", 0.8333, 0.1667, 0.3902], ["N", 0.1667, 0.6667, 0.376], ["N", 0.3333, 1.0, 0.376], ["N", 0.1667, 0.1667, 0.376], ["N", 0.3333, 0.5, 0.376], ["N", 0.5, 0.8333, 0.376], ["N", 0.5, 0.3333, 0.376], ["N", 0.6667, 0.6667, 0.376], ["N", 0.8333, 1.0, 0.376], ["N", 0.6667, 0.1667, 0.376], ["N", 0.8333, 0.5, 0.376], ["N", 0.0, 0.8333, 0.376], ["N", 1.0, 0.3333, 0.376], ["H", 0.3333, 1.0, 0.3535], ["H", 0.1667, 0.1667, 0.3535], ["H", 0.3333, 0.5, 0.3535], ["H", 0.5, 0.8333, 0.3535], ["H", 0.6667, 0.6667, 0.3535], ["H", 0.6667, 0.1667, 0.3535], ["H", 0.8333, 0.5, 0.3535], ["H", 0.0, 0.8333, 0.3535], ["H", 1.0, 0.3333, 0.3535], ["Ga", 0.9974, 0.5023, 0.9985], ["Ga", 0.1656, 0.8376, 0.0015], ["Ga", 0.0018, 0.0054, 0.9999], ["Ga", 0.1693, 0.3389, 0.9999], ["Ga", 0.3332, 0.6705, 0.9977], ["Ga", 0.3332, 0.1699, 0.001], ["Ga", 0.5013, 0.5011, 0.9989], ["Ga", 0.6692, 0.8421, 0.0003], ["Ga", 0.5011, 0.0044, 0.0029], ["Ga", 0.667, 0.3363, 0.9997], ["Ga", 0.8327, 0.6716, 0.9999], ["Ga", 0.8359, 0.171, 0.0008], ["N", 0.1661, 0.6693, 0.0129], ["N", 0.3322, 0.0033, 0.0155], ["N", 0.167, 0.1702, 0.0145], ["N", 0.3373, 0.5065, 0.0131], ["N", 0.4994, 0.8352, 0.0139], ["N", 0.4997, 0.336, 0.0143], ["N", 0.665, 0.671, 0.0135], ["N", 0.8362, 0.0042, 0.0147], ["N", 0.6696, 0.1713, 0.0145], ["N", 0.8328, 0.5048, 0.0137], ["N", 0.9992, 0.8377, 0.0145], ["N", 0.0023, 0.339, 0.0137], ["Ga", 0.1667, 0.6665, 0.0566], ["Ga", 0.3328, 0.0006, 0.058], ["Ga", 0.1665, 0.167, 0.0573], ["Ga", 0.3344, 0.5012, 0.0565], ["Ga", 0.4995, 0.8325, 0.0571], ["Ga", 0.5, 0.334, 0.0572], ["Ga", 0.6662, 0.667, 0.0568], ["Ga", 0.834, 0.0004, 0.0575], ["Ga", 0.6676, 0.1679, 0.0575], ["Ga", 0.8335, 0.5008, 0.0569], ["Ga", 0.9996, 0.834, 0.0574], ["Ga", 0.0007, 0.3345, 0.0569], ["N", 0.0, 0.5, 0.0715], ["N", 0.1667, 0.8333, 0.0715], ["N", 0.0, 0.0, 0.0715], ["N", 0.1667, 0.3333, 0.0715], ["N", 0.3333, 0.6667, 0.0715], ["N", 0.3333, 0.1667, 0.0715], ["N", 0.5, 0.5, 0.0715], ["N", 0.6667, 0.8333, 0.0715], ["N", 0.5, 0.0, 0.0715], ["N", 0.6667, 0.3333, 0.0715], ["N", 0.8333, 0.6667, 0.0715], ["N", 0.8333, 0.1667, 0.0715], ["Ga", 0.0, 0.5, 0.1147], ["Ga", 0.1667, 0.8333, 0.1147], ["Ga", 0.0, 0.0, 0.1147], ["Ga", 0.1667, 0.3333, 0.1147], ["Ga", 0.3333, 0.6667, 0.1147], ["Ga", 0.3333, 0.1667, 0.1147], ["Ga", 0.5, 0.5, 0.1147], ["Ga", 0.6667, 0.8333, 0.1147], ["Ga", 0.5, 0.0, 0.1147], ["Ga", 0.6667, 0.3333, 0.1147], ["Ga", 0.8333, 0.6667, 0.1147], ["Ga", 0.8333, 0.1667, 0.1147], ["N", 0.1667, 0.6667, 0.1288], ["N", 0.3333, 1.0, 0.1288], ["N", 0.1667, 0.1667, 0.1288], ["N", 0.3333, 0.5, 0.1288], ["N", 0.5, 0.8333, 0.1288], ["N", 0.5, 0.3333, 0.1288], ["N", 0.6667, 0.6667, 0.1288], ["N", 0.8333, 1.0, 0.1288], ["N", 0.6667, 0.1667, 0.1288], ["N", 0.8333, 0.5, 0.1288], ["N", 0.0, 0.8333, 0.1288], ["N", 1.0, 0.3333, 0.1288], ["Ga", 0.1667, 0.6667, 0.1721], ["Ga", 0.3333, 1.0, 0.1721], ["Ga", 0.1667, 0.1667, 0.1721], ["Ga", 0.3333, 0.5, 0.1721], ["Ga", 0.5, 0.8333, 0.1721], ["Ga", 0.5, 0.3333, 0.1721], ["Ga", 0.6667, 0.6667, 0.1721], ["Ga", 0.8333, 1.0, 0.1721], ["Ga", 0.6667, 0.1667, 0.1721], ["Ga", 0.8333, 0.5, 0.1721], ["Ga", 0.0, 0.8333, 0.1721], ["Ga", 1.0, 0.3333, 0.1721], ["N", 0.0, 0.5, 0.1862], ["N", 0.1667, 0.8333, 0.1862], ["N", 0.0, 0.0, 0.1862], ["N", 0.1667, 0.3333, 0.1862], ["N", 0.3333, 0.6667, 0.1862], ["N", 0.3333, 0.1667, 0.1862], ["N", 0.5, 0.5, 0.1862], ["N", 0.6667, 0.8333, 0.1862], ["N", 0.5, 0.0, 0.1862], ["N", 0.6667, 0.3333, 0.1862], ["N", 0.8333, 0.6667, 0.1862], ["N", 0.8333, 0.1667, 0.1862], ["Ga", 0.0, 0.5, 0.2294], ["Ga", 0.1667, 0.8333, 0.2294], ["Ga", 0.0, 0.0, 0.2294], ["Ga", 0.1667, 0.3333, 0.2294], ["Ga", 0.3333, 0.6667, 0.2294], ["Ga", 0.3333, 0.1667, 0.2294], ["Ga", 0.5, 0.5, 0.2294], ["Ga", 0.6667, 0.8333, 0.2294], ["Ga", 0.5, 0.0, 0.2294], ["Ga", 0.6667, 0.3333, 0.2294], ["Ga", 0.8333, 0.6667, 0.2294], ["Ga", 0.8333, 0.1667, 0.2294], ["N", 0.1667, 0.6667, 0.2435], ["N", 0.3333, 1.0, 0.2435], ["N", 0.1667, 0.1667, 0.2435], ["N", 0.3333, 0.5, 0.2435], ["N", 0.5, 0.8333, 0.2435], ["N", 0.5, 0.3333, 0.2435], ["N", 0.6667, 0.6667, 0.2435], ["N", 0.8333, 1.0, 0.2435], ["N", 0.6667, 0.1667, 0.2435], ["N", 0.8333, 0.5, 0.2435], ["N", 0.0, 0.8333, 0.2435], ["N", 1.0, 0.3333, 0.2435], ["H", 0.3333, 1.0, 0.2661], ["H", 0.1667, 0.1667, 0.2661], ["H", 0.3333, 0.5, 0.2661], ["H", 0.5, 0.8333, 0.2661], ["H", 0.6667, 0.6667, 0.2661], ["H", 0.6667, 0.1667, 0.2661], ["H", 0.8333, 0.5, 0.2661], ["H", 0.0, 0.8333, 0.2661], ["H", 1.0, 0.3333, 0.2661], ["O", 0.2001, 0.6715, 0.8223], ["O", 0.739, 0.8321, 0.8055], ["O", 0.9125, 0.4658, 0.7151], ["O", 0.3273, 0.6722, 0.957], ["O", 0.9449, 0.7722, 0.8013], ["O", 0.0179, 0.4265, 0.7642], ["O", 0.6531, 0.3354, 0.96], ["Hf", 0.827, 0.8132, 0.6889], ["O", 0.8293, 0.0273, 0.7629], ["O", 0.1988, 0.1846, 0.8555], ["O", 0.9976, 0.1565, 0.9122], ["O", 0.9086, 0.0703, 0.8307], ["Ta", 0.1048, 0.4577, 0.7283], ["O", 0.2966, 0.5911, 0.7561], ["O", 0.2821, 0.1267, 0.6589], ["O", 0.1585, 0.8077, 0.659], ["O", 0.8458, 0.665, 0.6633], ["O", 0.175, 0.304, 0.6611], ["O", 0.4687, 0.4416, 0.664], ["Ta", 0.9032, 0.8871, 0.8268], ["O", 0.8375, 0.1539, 0.9607], ["Hf", 0.3345, 0.1516, 0.8748], ["Hf", 0.3536, 0.4407, 0.7621], ["O", 0.8637, 0.1927, 0.6573], ["O", 0.141, 0.1321, 0.7097], ["Ta", 0.034, 0.5062, 0.8304], ["Hf", 0.47, 0.1857, 0.7485], ["O", 0.7392, 0.1752, 0.7811], ["O", 0.8836, 0.4579, 0.8071], ["Hf", 0.9946, 0.8424, 0.9326], ["Hf", 0.7575, 0.6995, 0.7683], ["O", 0.9715, 0.268, 0.7128], ["Ta", 0.0076, 0.0797, 0.745], ["O", 0.7017, 0.0537, 0.9053], ["Hf", 0.5567, 0.3637, 0.9285], ["O", 0.1609, 0.8679, 0.9604], ["Ta", 0.5131, 0.8752, 0.6808], ["O", 0.1688, 0.6412, 0.7125], ["Hf", 0.6511, 0.6908, 0.9348], ["O", 0.4772, 0.9969, 0.7551], ["O", 0.3882, 0.147, 0.7081], ["O", 0.4707, 0.0039, 0.9632], ["Hf", 0.813, 0.3895, 0.7649], ["O", 0.9588, 0.666, 0.9108], ["Ta", 0.1532, 0.9134, 0.787], ["O", 0.3288, 0.1638, 0.9593], ["Hf", 0.3369, 0.7853, 0.7404], ["O", 0.9748, 0.4933, 0.9586], ["O", 0.2422, 0.9198, 0.8234], ["Ta", 0.3605, 0.8468, 0.8401], ["O", 0.4351, 0.3554, 0.7361], ["O", 0.5335, 0.5061, 0.9575], ["O", 0.3568, 0.7381, 0.8714], ["Hf", 0.5411, 0.403, 0.8145], ["O", 0.352, 0.8901, 0.7019], ["O", 0.8298, 0.8606, 0.9154], ["O", 0.5362, 0.8363, 0.7242], ["Ta", 0.3392, 0.0001, 0.9385], ["Hf", 0.8075, 0.5932, 0.8723], ["Hf", 0.6339, 0.1583, 0.8814], ["O", 0.2508, 0.4114, 0.7186], ["O", 0.3862, 0.7118, 0.6607], ["Hf", 0.2264, 0.9739, 0.6887], ["O", 0.5086, 0.0016, 0.655], ["O", 0.1894, 0.3333, 0.9604], ["O", 0.6674, 0.5517, 0.9055], ["O", 0.2905, 0.0848, 0.7709], ["Hf", 0.1347, 0.2275, 0.8191], ["O", 0.684, 0.8628, 0.959], ["O", 0.0109, 0.9236, 0.7568], ["O", 0.1817, 0.0105, 0.9113], ["Hf", 0.729, 0.0464, 0.8121], ["O", 0.1478, 0.5246, 0.9075], ["O", 0.6699, 0.8376, 0.6643], ["O", 0.3396, 0.3618, 0.8057], ["O", 0.1902, 0.7958, 0.7642], ["O", 0.9547, 0.529, 0.8653], ["Hf", 0.9552, 0.486, 0.9172], ["O", 0.0748, 0.3637, 0.8318], ["O", 0.8965, 0.7967, 0.8627], ["O", 0.8367, 0.71, 0.96], ["Hf", 0.3395, 0.3069, 0.6925], ["O", 0.4292, 0.0161, 0.8647], ["Hf", 0.0058, 0.6435, 0.6862], ["O", 0.5562, 0.5576, 0.7798], ["O", 0.3154, 0.8474, 0.9161], ["O", 0.4994, 0.2811, 0.8514], ["O", 0.5204, 0.8988, 0.818], ["O", 0.968, 0.9779, 0.658], ["Ta", 0.3257, 0.6794, 0.9154], ["O", 0.0263, 0.8297, 0.703], ["O", 0.4932, 0.6757, 0.9117], ["O", 0.8801, 0.9983, 0.71], ["Hf", 0.7903, 0.2859, 0.688], ["O", 0.6798, 0.2462, 0.7318], ["O", 0.8051, 0.5601, 0.7601], ["Ta", 0.8276, 0.0356, 0.9308], ["O", 0.6796, 0.3195, 0.6609], ["O", 0.4771, 0.1542, 0.9118], ["Hf", 0.178, 0.199, 0.9329], ["O", 0.6766, 0.0707, 0.6976], ["O", 0.6991, 0.5518, 0.8362], ["Hf", 0.9995, 0.1535, 0.679], ["O", 0.1324, 0.2419, 0.7691], ["O", 0.0824, 0.0262, 0.8098], ["O", 0.7204, 0.1596, 0.8445], ["O", 0.3559, 0.2965, 0.9071], ["O", 0.593, 0.3141, 0.7833], ["O", 0.9819, 0.4891, 0.6597], ["Hf", 0.67, 0.0456, 0.7409], ["O", 0.0113, 0.0179, 0.958], ["O", 0.7374, 0.7277, 0.7266], ["O", 0.7448, 0.3592, 0.8999]]}, "definitions": "The barrier for holes is the channel's valence edge less the insulator's, and that for electrons is the insulator's conduction edge less the channel's. By our own rule, the glass's valence edge passes over one filled level for every 20 anions, which in oxides usually puts it 0.2 to 0.7 eV under the highest, and with nitrogen can put it further. Its conduction edge passes over up to as many empty levels that are spread over fewer than ten atoms.", "run_times": ["r²SCAN and HSE06 on the channel's crystal (4 atoms): 11 s on 16 vCPUs (Intel Xeon).", "melt, quench and vibrations of the glass with PET-MAD, 6 runs (104 atoms): 1,465 to 3,469 s each on 4 vCPUs (AMD EPYC, Intel Xeon).", "r²SCAN relaxation of the glass in the DFT code, 6 runs (104 atoms): 164 to 480 s each on 16 vCPUs (AMD EPYC).", "levels of the glass in the DFT code, once with HSE06 and twice with dielectric-dependent PBE0, 6 runs (104 atoms): 425 to 805 s each on 16 vCPUs (AMD EPYC, Intel Xeon).", "melt and quench of the insulator on the channel with PET-MAD, 10 runs (281 atoms): 638 to 2,534 s each on 16 vCPUs (AMD EPYC, Intel Xeon).", "r²SCAN relaxation of the stack in the DFT code, 10 runs (371 atoms): 444 to 1,851 s each on 16 vCPUs (AMD EPYC, Intel Xeon)."]}